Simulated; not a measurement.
{"formula": "Y3Pd2Ge4", "space_group": "C2/m", "property": "orbital make-up of the electronic states", "method": {"name": "r²SCAN, with Löwdin's projections of the states", "program": "our DFT code", "known_error": "In our tests on 61 crystals, our DFT code and VASP agreed within 0.05 eV on a centre and 1 point on a share nine times in ten, but another choice of orbitals often changes a share by 10 to 60% of itself, and typically moves a centre by 0.1 eV, or by 0.3 for an early metal's d and 0.7 for a metal's p."}, "notes": ["Our DFT code projects the states on free atoms' orbitals, made orthogonal by Löwdin's method, and our own script averages over energy, so counts and shares are approximate.", "A shell's centre is the mean energy of the middle 80% of its filled states, over all its element's atoms, and its marks are the means around their 10% and 90% points. Its count includes its share of the bonds, so a formally empty shell has one too.", "Energies are from the Fermi level, and states are counted down to −12 eV, or −17 for Y 4d, Ge 4s and Ge 4p. A shell may have gaps between its marks, so its centre is a mean and needn't be a level. Weight in a distant band can pull a mark far out, and the centre too.", "Densities of states are of both spins, and are converged to about 5%, except beside narrow peaks and in dips. Those at the Fermi level are averaged over about 0.1 eV, so beside a steep edge they take in its tail.", "The rest of the states lies in shells that aren't named, such as most elements' outer s, or in no orbital, as between the atoms. Most metals' empty p shells aren't projected on, so their neighbours' counts and shares take in part of that weight.", "The d shell of Y is wide enough to take in part of the neighbours' states, so its weight in the filled states and at the Fermi level can be too high."], "values": {"filled_shells": {"Y 4d": {"electrons_per_atom": 1.9, "centre_eV": -2.42, "lower_mark_eV": -7.6, "upper_mark_eV": -0.3}, "Pd 4d": {"electrons_per_atom": 9.3, "centre_eV": -3.56, "lower_mark_eV": -4.8, "upper_mark_eV": -2.0}, "Ge 4s": {"electrons_per_atom": 1.3, "centre_eV": -8.9, "lower_mark_eV": -10.9, "upper_mark_eV": -3.9}, "Ge 4p": {"electrons_per_atom": 3.0, "centre_eV": -2.92, "lower_mark_eV": -6.3, "upper_mark_eV": -0.6}}, "states_at_the_fermi_level_per_eV_per_atom": 0.44, "mean_states_per_eV_per_atom_in_ranges_from_the_fermi_level": {"−1.5 to 0 eV": 0.57, "−0.3 to 0 eV": 0.54, "0 to 0.3 eV": 0.31, "0 to 1.5 eV": 0.35}, "shares_at_the_fermi_level_percent": {"Y 4d": 43, "Ge 4p": 37, "Pd 4d": 12, "Ge 4s": 2, "the rest": 6}, "states_at_the_fermi_level_per_eV_per_atom_of_its_element": {"Y 4d": 0.57, "Pd 4d": 0.24, "Ge 4s": 0.022, "Ge 4p": 0.37}}, "structure": {"cell": {"a": 10.803, "b": 4.283, "c": 8.272, "beta": 103.89}, "sites": [["Y", "2a", 0, 0, 0], ["Y", "4i", 0.3357, 0, 0.3347], ["Pd", "4i", 0.3918, 0, 0.7202], ["Ge", "4i", 0.057, 0, 0.3875], ["Ge", "4i", 0.2778, 0, 0.9384]], "relaxed_in": "r²SCAN", "starting_structure": "a calculated one from the Alexandria database"}, "ground_state": {"method": "r²SCAN", "program": "our DFT code", "energy_above_hull_meV_per_atom": 20, "magnetic_order": "none"}, "notes_on_the_results": {"notes": ["Within 1.5 eV of the Fermi level the density of states, per eV and atom and averaged over about 0.1 eV, is highest (0.66) at −1.45 eV. Within 1.5 eV of the Fermi level it is lowest (0.26) at +0.25 eV."]}, "run_times": {"this_property": ["Our DFT code, r²SCAN single point with density of states (9 atoms, 405 k-points, 2,312-point k-mesh for the density of states): 40 s on 16 vCPUs (AMD EPYC)."]}}